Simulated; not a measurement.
{"material": "amorphous Co₅₈B₃₃Mn₉", "nominal_atomic_percent": {"B": 33.0, "Co": 58.0, "Mn": 9.0}, "how_its_cells_were_made": "The learned potential PET-OMat-S 1.0 cooled 4 melts of about 100 atoms (starting temperature 2600 to 2900 K) at 70 to 80 K/ps, with its pressure corrected to DFT's, to 45% of their starting temperature, and then to 300 K in a few ps. VASP, in r²SCAN at one k-point, with collinear spin from a ferromagnetic start, then relaxed each glass's atoms and volume at 0 K. So fast a quench leaves more disorder than a real glass has, and the composition may really crystallise or unmix.", "cell": "Number 2 of 4. One cell's values scatter about the glass's.", "atoms_in_the_cell": {"B": 33, "Co": 58, "Mn": 9}, "structure": {"method": "A learned potential's quench, relaxed in r²SCAN by VASP.", "cubic_cell_side_angstrom": 9.732, "positions_angstrom": {"B": [[4.57, 6.18, 2.56], [8.48, 0.71, 3.68], [5.52, 5.21, 8.94], [7.58, 8.62, 3.6], [6.32, 5.83, 3.18], [4.17, 1.01, 5.82], [1.54, 6.54, 3.91], [8.67, 7.89, 8.32], [2.12, 1.62, 3.69], [0.52, 8.97, 5.24], [3.62, 3.66, 4.1], [1.46, 1.74, 6.94], [4.58, 9.33, 4.45], [8.39, 3.16, 8.85], [0.71, 0.25, 1.29], [8.71, 3.9, 3.73], [1.7, 4.1, 1.71], [2.96, 2.37, 8.02], [0.69, 3.35, 5.76], [1.03, 5.7, 6.78], [8.05, 1.42, 6.39], [8.23, 5.72, 3.71], [1.16, 5.04, 8.68], [7.76, 2.95, 0.85], [4.73, 1.85, 7.39], [6.2, 8.76, 5.04], [6.69, 8.8, 2.01], [7.73, 5.57, 6.28], [3.73, 6.38, 5.79], [1.6, 8.3, 3.92], [1.76, 7.74, 0.13], [4.76, 1.47, 1.99], [3.79, 4.46, 6.24]], "Co": [[2.64, 2.49, 5.51], [0.25, 1.44, 5.23], [3.98, 5.13, 0.6], [6.63, 1.98, 8.61], [9.33, 2.34, 7.41], [5.08, 3.08, 5.62], [1.78, 3.8, 7.32], [9.73, 3.9, 0.45], [8.55, 9.49, 1.93], [4.92, 7.18, 8.72], [4.4, 8.29, 6.23], [0.89, 7.94, 1.9], [5.48, 5.6, 6.71], [7.65, 2.29, 4.72], [2.76, 5.32, 2.84], [3.48, 7.35, 1.29], [3.39, 7.46, 4.05], [8.86, 2.31, 2.51], [1.15, 3.41, 3.65], [7.87, 7.09, 2.27], [2.2, 5.03, 5.22], [9.15, 4.8, 7.73], [0.11, 8.94, 9.49], [1.36, 2.04, 1.62], [6.13, 0.83, 6.16], [8.96, 6.4, 0.29], [4.04, 1.68, 0.0], [4.13, 1.54, 3.93], [1.33, 1.51, 8.97], [8.92, 1.42, 0.13], [7.18, 7.0, 4.91], [7.35, 4.6, 9.56], [8.01, 0.17, 7.95], [8.2, 9.42, 5.36], [6.95, 4.6, 4.73], [0.79, 6.99, 8.28], [9.44, 5.03, 5.22], [2.86, 8.13, 8.21], [2.4, 3.58, 9.64], [4.44, 3.72, 8.07], [7.6, 4.55, 2.15], [9.46, 7.53, 4.03], [2.54, 9.57, 0.26], [6.72, 8.22, 7.05], [3.05, 5.84, 7.65], [4.69, 5.31, 4.37], [6.36, 0.52, 3.47], [1.82, 7.42, 5.94], [5.58, 7.82, 3.25], [0.71, 0.24, 3.3], [1.66, 5.86, 0.62], [6.01, 6.37, 1.01], [4.98, 9.1, 1.06], [3.43, 3.08, 2.12], [5.55, 3.36, 0.72], [2.51, 9.72, 5.07], [3.06, 0.54, 7.38], [0.63, 9.52, 7.16]], "Mn": [[6.64, 1.12, 1.09], [5.19, 9.62, 8.41], [7.22, 6.33, 8.18], [0.24, 5.47, 2.55], [7.23, 8.45, 0.01], [3.07, 9.59, 2.57], [7.08, 3.62, 6.98], [5.79, 3.13, 3.13], [9.09, 7.28, 6.4]]}}, "density": {"method": "The volume that VASP's r²SCAN gave after the learned potential's quench.", "known_error": "Against 31 measured amorphous metals it was 3% high on average, and its root-mean-square error in a change was 9%.", "g_per_cm3": 7.69}}